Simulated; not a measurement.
{"formula": "LaPd5As2", "space_group": "Immm", "property": "orbital make-up of the electronic states", "method": {"name": "r²SCAN, with Löwdin's projections of the states", "program": "our DFT code", "known_error": "In our tests on 61 crystals, our DFT code and VASP agreed within 0.05 eV on a centre and 1 point on a share nine times in ten, but another choice of orbitals often changes a share by 10 to 60% of itself, and typically moves a centre by 0.1 eV, or by 0.3 for an early metal's d and 0.7 for a metal's p."}, "notes": ["Our DFT code projects the states on free atoms' orbitals, made orthogonal by Löwdin's method, and our own script averages over energy, so counts and shares are approximate.", "A shell's centre is the mean energy of the middle 80% of its filled states, over all its element's atoms, and its marks are the means around their 10% and 90% points. Its count includes its share of the bonds, so a formally empty shell has one too.", "Energies are from the Fermi level, and states are counted down to −12 eV, or −17 for La 5d, As 4s and As 4p. A shell may have gaps between its marks, so its centre is a mean and needn't be a level. Weight in a distant band can pull a mark far out, and the centre too.", "Densities of states are of both spins, and are converged to about 5%, except beside narrow peaks and in dips. Those at the Fermi level are averaged over about 0.1 eV, so beside a steep edge they take in its tail.", "The rest of the states lies in shells that aren't named, such as most elements' outer s, or in no orbital, as between the atoms. Most metals' empty p shells aren't projected on, so their neighbours' counts and shares take in part of that weight.", "The d shell of La is wide enough to take in part of the neighbours' states, so its weight in the filled states and at the Fermi level can be too high.", "The f shell of La is empty in the free atom, so its count is mixed in from other states, and its weight in the filled states and at the Fermi level depends much on the projection."], "structure": {"cell": {"a": 4.18, "b": 7.157, "c": 9.618}, "sites": [["La", "2a", 0, 0, 0], ["Pd", "2d", 0.5, 0, 0.5], ["Pd", "8l", 0, 0.1927, 0.351], ["As", "4j", 0.5, 0, 0.2501]], "relaxed_in": "r²SCAN", "starting_structure": "a calculated one from the Alexandria database"}, "values": {"filled_shells": {"La 5d": {"electrons_per_atom": 2.0, "centre_eV": -2.8, "lower_mark_eV": -7.6, "upper_mark_eV": -0.4}, "La 4f": {"electrons_per_atom": 0.2, "centre_eV": -2.08, "lower_mark_eV": -4.8, "upper_mark_eV": -0.3}, "Pd 4d": {"electrons_per_atom": 9.2, "centre_eV": -3.09, "lower_mark_eV": -5.1, "upper_mark_eV": -1.4}, "As 4s": {"electrons_per_atom": 1.5, "centre_eV": -12.08, "lower_mark_eV": -12.6, "upper_mark_eV": -6.1}, "As 4p": {"electrons_per_atom": 3.5, "centre_eV": -4.41, "lower_mark_eV": -6.2, "upper_mark_eV": -0.7}}, "states_at_the_fermi_level_per_eV_per_atom": 0.56, "mean_states_per_eV_per_atom_in_ranges_from_the_fermi_level": {"−1.5 to 0 eV": 0.59, "−0.3 to 0 eV": 0.71, "0 to 0.3 eV": 0.52, "0 to 1.5 eV": 0.44}, "shares_at_the_fermi_level_percent": {"Pd 4d": 48, "As 4p": 25, "La 5d": 11, "La 4f": 2, "As 4s": 2, "the rest": 13}, "states_at_the_fermi_level_per_eV_per_atom_of_its_element": {"La 5d": 0.5, "La 4f": 0.091, "Pd 4d": 0.43, "As 4s": 0.037, "As 4p": 0.56}}, "ground_state": {"method": "r²SCAN", "program": "our DFT code", "energy_above_hull_meV_per_atom": 34, "magnetic_order": "none"}, "notes_on_the_results": {"notes": ["Within 1.5 eV of the Fermi level the density of states, per eV and atom and averaged over about 0.1 eV, is highest (0.77) at −0.20 eV. Within 1.5 eV of the Fermi level it is lowest (0.38) at the upper end of that range."]}, "run_times": {"this_property": ["Our DFT code, r²SCAN single point with density of states (8 atoms, 10×10×10 k-mesh, 18×18×18 k-mesh for the density of states): 44 s on 16 vCPUs (AMD EPYC)."]}}